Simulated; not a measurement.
{"title": "The resistivity that Au's own point defects add", "method": "Plane-wave PAW DFT, at 570 eV with a Fermi–Dirac smearing of 0.1 eV. In a small cell of 64 sites, r²SCAN relaxed each defect from one or more shaken starts with no symmetry, and the lowest end was searched for lower electronic and magnetic states in each functional but LAK, which is run without spin, and only where r²SCAN finds no moment. A moment that gains under 0.01 eV is dropped. That form, and up to two within 0.2 eV of it, were then relaxed with their symmetry held in a large cell of 216 sites at the crystal's own lattice, which chose between them. The resistivity is that of a lone defect in the infinite metal, to all orders in the large cell's self-consistent potential (on 4×4×4 k-points), and is averaged over its equivalent sites and orientations. One at.% is one defect for each 100 of the crystal's atoms. PBEsol, RPBE and LAK take the same structure, scaled to their own volume of the crystal. It's the cold, dilute limit, with no phonons, clusters or Kondo effect, and with no spin–orbit coupling unless that is named.", "our tests": "In our r²SCAN tests on about ten symmetric defects in six good metals, a denser mesh or a smearing of 0.04 eV changed the resistivity by at most 2%, and a cell of half the size by at most 4% (or 5% for one very weak scatterer). On 28 impurities' places, about twice as many fresh starts of the same kinds found nothing lower by more than about 0.01 eV, but other kinds of start often did. The functionals' spread is no bound on the error.", "lab check": "This method passed its lab check on elemental metals. The main method differed from the measured residual resistivities of 67 solutes and vacancies, in 12 elemental metals, by 30% on average, where our limit for passing is 35%. The 6 vacancies were off by a factor of 1.6 on average (5 too high), and the 12 solutes in cobalt by a factor of 1.6 on average (11 too low). The worst was a magnetic solute, too low by a factor of 4.9 in r²SCAN, but within a quarter in three other functionals. The main method differed from 6 less certain values, among them Ru's only two, by a factor of 2.3 on average. We found no measurement for Rh, Ir or a compound.", "host": {"formula": "Au", "structure": "fcc", "space group": "Fm-3m (225)", "a, b and c in r²SCAN, Å": [4.124, 4.124, 4.124]}, "defects": [{"defect": "a vacancy on the Au site", "the added resistivity in the dilute limit, in µΩ·cm per at.%, as a mean over directions": {"r²SCAN": 1.94, "PBEsol": 1.97, "RPBE": 2.0, "LAK": 1.93}, "the methods' range, as % of their mean": 4, "that resistivity from the small cell, in r²SCAN": {"relaxed": 1.96, "with the host's atoms left on their sites": 1.97, "relaxed, with spin–orbit coupling": 2.15}, "the relaxed defect, in r²SCAN": {"nearest atoms' distances from the empty site, Å (and those of their sites in the perfect crystal)": ["12 Au at 2.85 (2.92)"], "largest move of a host atom, Å": 0.06, "swelling of the crystal at a fixed number of sites, Å³, from the stress": -7.5}, "search": {"starts": 1}}], "series": ["The resistivity of vacancies in conductors for wiring"], "structures, in r²SCAN": {"crystal": {"primitive vectors, Å": [[0.0, 2.0622, 2.0622], [2.0622, 0.0, 2.0622], [2.0622, 2.0622, 0.0]], "atoms, Å": ["Au 0 0 0"], "supercell, in primitive vectors": [[6, 0, 0], [0, 6, 0], [0, 0, 6]]}, "a vacancy on the Au site": {"place in the crystal, Å": [0.0, 0.0, 0.0], "nearest atoms, from there": ["Au 2.018 2.018 0", "Au -2.018 -2.018 0", "Au 2.018 0 2.018", "Au 0 -2.018 2.018", "Au -2.018 0 -2.018", "Au 0 2.018 -2.018", "Au 0 2.018 2.018", "Au -2.018 0 2.018", "Au -2.018 2.018 0", "Au 0 -2.018 -2.018", "Au 2.018 0 -2.018", "Au 2.018 -2.018 0", "Au 0 0 4.104", "Au 0 4.104 0", "Au -4.104 0 0", "Au 4.104 0 0", "Au 0 -4.104 0", "Au 0 0 -4.104"]}}, "run_times": ["r²SCAN relaxation of the perfect crystal (1 atoms): 6 s on 8 vCPUs (AMD EPYC).", "r²SCAN relaxations from several starts, without symmetry, in the DFT code (63 atoms): 378 s on 16 vCPUs (AMD EPYC).", "r²SCAN search for lower electronic states in the DFT code (63 atoms): 210 s on 16 vCPUs (AMD EPYC).", "PBEsol stresses of the perfect crystal, for its volume, in the DFT code (1 atoms): 8 s on 8 vCPUs (AMD EPYC).", "PBEsol search for lower electronic states in the DFT code (63 atoms): 138 s on 16 vCPUs (AMD EPYC).", "RPBE stresses of the perfect crystal, for its volume, in the DFT code (1 atoms): 7 s on 8 vCPUs (AMD EPYC).", "RPBE search for lower electronic states in the DFT code (63 atoms): 120 s on 16 vCPUs (AMD EPYC).", "r²SCAN relaxation (215 atoms): 85 s on 16 vCPUs (AMD EPYC).", "r²SCAN residual resistivity in the DFT code, in which at least one calculation stopped for want of memory: 290 s on 16 vCPUs (AMD EPYC).", "r²SCAN residual resistivity in the DFT code (215 atoms): 23 s on one H200.", "PBEsol residual resistivity in the DFT code, in which at least one calculation stopped for want of memory: 308 s on 16 vCPUs (AMD EPYC).", "PBEsol residual resistivity in the DFT code (215 atoms): 27 s on one H200.", "RPBE residual resistivity in the DFT code, in which at least one calculation stopped for want of memory: 174 s on 16 vCPUs (AMD EPYC).", "RPBE residual resistivity in the DFT code (215 atoms): 25 s on one H200.", "LAK stresses of the perfect crystal, for its volume, in the DFT code (1 atoms): 8 s on 8 vCPUs (AMD EPYC).", "LAK residual resistivity in the DFT code (215 atoms): 366 s on 16 vCPUs (AMD EPYC).", "r²SCAN residual resistivity in the DFT code, 2 runs (63 atoms): 32 to 33 s each on 16 vCPUs (AMD EPYC).", "r²SCAN+SOC residual resistivity in the DFT code (63 atoms): 207 s on 16 vCPUs (AMD EPYC).", "r²SCAN single point on the perfect supercell in the DFT code, 2 runs (64 to 216 atoms): 9 to 58 s each on 16 vCPUs (AMD EPYC).", "PBEsol single point on the perfect supercell in the DFT code (216 atoms): 45 s on 16 vCPUs (AMD EPYC).", "RPBE single point on the perfect supercell in the DFT code (216 atoms): 45 s on 16 vCPUs (AMD EPYC).", "r²SCAN stresses of the perfect crystal, for its volume, in the DFT code (1 atoms): 6 s on 8 vCPUs (AMD EPYC)."]}